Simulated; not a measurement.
{"formula": "CaAgPO4", "space_group": "Cmcm", "property": "large polarons", "method": {"name": "r²SCAN, by Fröhlich's model and Feynman's solution of it, from the band masses, the Born charges and the vibrations at Γ", "program": "dft", "known_error": "In our tests on six simple semiconductors and halides, the electrons' coupling lay within 20% of the value that follows from measurements in five (listed by Devreese, arXiv:cond-mat/0004497) and was half of it in CuCl (whose measured phonon we took from memory), and holes, edges of d or f bands and compounds of Pb, Bi or Po weren't tested."}, "notes": ["Masses are in electron masses, at the polar phonons' energy from each band edge, and α is the Fröhlich coupling. The model leaves out short-range forces, which can trap a carrier whatever its α.", "Here k is in the reciprocal vectors of the cell that is given.", "The remaining notes are on the crystal's structure and ground state.", "r²SCAN puts Cu's and Ag's filled d levels too high, so such a compound's gap is typically 0.8 to 1.5 eV too narrow, and can close."], "structure": {"cell": {"a": 5.625, "b": 9.147, "c": 6.992}, "sites": [["Ag", "4c", 0, 0.3144, 0.25], ["Ca", "4a", 0, 0, 0], ["P", "4c", 0, 0.6554, 0.25], ["O", "8f", 0, 0.2467, 0.5721], ["O", "8g", 0.2236, 0.5541, 0.25]], "relaxed_in": "r²SCAN", "starting_structure": "a calculated one, made by putting other elements into a structure from the Materials Project or the Crystallography Open Database and relaxing it with the learned potential PET-OMat"}, "values": {"electron_frohlich_coupling": 2.32, "electron_polaron_binding_meV": 125, "electron_polaron_mass_m_e": 0.7, "hole_frohlich_coupling": 5.18, "hole_polaron_binding_meV": 286, "hole_polaron_mass_m_e": null, "mean_longitudinal_polar_phonon_meV": 52}, "ground_state": {"method": "r²SCAN", "program": "dft", "energy_above_hull_meV_per_atom": 21, "magnetic_order": "none"}, "notes_on_the_results": {"notes": ["ε∞ is 3.23 and ε₀ is 9.44, and 1/ε∞ − 1/ε₀, as a mean over directions, is 0.202. The longitudinal polar modes that screen most lie between 28 and 137 meV. One mean stands for them only roughly.", "Electrons, at Γ: the conductivity mass is 0.44, and α uses ⟨√m⟩² = 0.44. Summed over the polar modes, α is 2.32, and with a mean phonon of 52 meV the length √(ħ/2mω) is 12.9 Å. The polaron is bound by 125 meV, and its mass is 0.70.", "Holes, at a point near k = (0.15, 1, 0.5): the conductivity mass is 1.7, and α uses ⟨√m⟩² = 2.1, over 2 bands. Summed over the polar modes, α is 5.18, and with a mean phonon of 51 meV the length √(ħ/2mω) is 6.0 Å. The polaron is bound by 286 meV, and its mass is 10. With the band's anisotropy, the coupling adds to the polaron's mass, to first order, as α = 6.61 would in a round band. The bands' mixing, which is left out, would make the polaron heavier. By direction and band, the masses run from about 0.67 to 10 or more, so one mass stands for them only roughly. The polaron's mass counts as no value, since at so strong a coupling it rises steeply with any error in α, and the carrier may trap itself.", "Each band within 0.12 eV of an edge is calculated out to 0.4 Å⁻¹ from it, and interpolated smoothly between the calculated directions. The conductivity mass is from the carriers' mean squared speed in those bands, by Boltzmann's weights. Their kT is set to two fifths of the phonons' energy, so that a parabolic band's current would be carried at that energy.", "For the coupling and the range of masses, a band is taken as a parabola in each direction, which understates α and the polaron's mass where it flattens further out. Where it doesn't reach the phonons' energy, the parabola is fitted where it comes nearest to that, and is rough. In the coupling, a split-off band counts by its Boltzmann factor at 300 K, or is left out if it's over 0.04 eV away and flat in some direction. A polaron's mass is the conductivity mass times the factor that Feynman's whole solution gives for the ellipsoid that best fits its band."]}, "run_times": {"this_property": ["r²SCAN DFPT Γ-point phonons, permittivity and Born charges with their ground state (14 atoms, 60 k-points, further k-points of its own for the field's response): 35 s on 16 vCPUs (AMD EPYC).", "r²SCAN single point with band energies, 2 runs (14 atoms, 60 k-points): 9 s (bands at 10 k-points) and 17 s (bands at 56 k-points) on 4 vCPUs.", "r²SCAN single point with band energies (14 atoms, 60 k-points, bands at 98 k-points): 8 s on 16 vCPUs (AMD EPYC).", "Together these used 13 vCPU-minutes."]}}